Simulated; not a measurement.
{"formula": "BaGa2Si2O8", "space_group": "C2/c", "property": "point defect", "of": {"defect": "Si on Ga's site", "site": ["Ga", "8f", 0.0762, 0.1239, 0.534]}, "method": {"name": "HSE06 supercell at one k-point, with the atoms held where r²SCAN left them after a search in PBEsol, and corrected for its size", "program": "VASP 6.6.1, with our DFT code for the band gap and the permittivities, and pydefect 0.10.1 for the correction", "known_error": "This sort of defect wasn't checked systematically, but donors' levels deeper than 0.1 eV were 0.3 eV from measured ones on average, and anion vacancies' 0.5 eV."}, "notes": ["Only the nearest neighbours are listed, so longer bonds may be left out.", "The remaining notes are on the crystal's structure and ground state.", "A real form can lie above another if it is made at high pressure or temperature. DFT can also misrank two forms, as r²SCAN puts rutile above anatase, and hcp Co above bcc.", "The gap in r²SCAN is typically 20 to 30% too narrow, by our tests."], "caution": "Some of these results are doubtful; see the notes after them.", "structure": {"cell": {"a": 13.497, "b": 13.243, "c": 8.75, "beta": 100.86}, "sites": [["Ba", "8f", 0.1861, 0.2499, 0.2157], ["Ga", "8f", 0.0762, 0.1239, 0.534], ["Ga", "8f", 0.1301, 0.434, 0.886], ["Si", "8f", 0.0766, 0.3621, 0.5204], ["Si", "8f", 0.1444, 0.0706, 0.9046], ["O", "8f", 0.0447, 0.3676, 0.9917], ["O", "8f", 0.0604, 0.1172, 0.9967], ["O", "8f", 0.1072, 0.2496, 0.4689], ["O", "8f", 0.1159, 0.4308, 0.3894], ["O", "8f", 0.1353, 0.051, 0.3984], ["O", "8f", 0.1376, 0.3838, 0.6951], ["O", "8f", 0.1425, 0.1187, 0.7341], ["O", "8f", 0.2499, 0.1159, 0.0043]], "relaxed_in": "r²SCAN", "starting_structure": "a measured one from the Crystallography Open Database"}, "values": {"host_band_gap_eV": 6.0, "stable_charges": [1, 0], "further_charges_may_be_stable": true, "transition_levels": [{"charges": "+1/0", "above_valence_band_eV": null, "below_conduction_band_eV": null}]}, "ground_state": {"method": "r²SCAN", "program": "our DFT code", "energy_above_hull_meV_per_atom": 10, "magnetic_order": "none"}, "notes_on_the_results": {"notes": ["Charges from +1 to −1 were calculated, in a supercell of 104 atoms whose images lie 12.0 Å apart. There, at one mean-value k-point, away from Γ, VASP relaxed 13 defect structures with PBEsol, and then, with r²SCAN, the best at each charge that the defect held. A relaxation stops, often at its first step in the second functional, once it is predicted to gain under 4 meV more in the first or 8 meV in the second, and that gain is counted. One that runs out of steps may have up to 50 meV left. The size correction (after Kumagai and Oba) uses a static permittivity of 6.3 to 9.7 by axis. Of two sites it is on the one that is lowest at a charge of +1, by 0.00 eV in PBEsol. Its other charges were started only there, and on another site its levels may differ.", "VASP then ran HSE06 on two of the defect's structures and on the perfect cell, with the atoms held. Those are the states that were stable in r²SCAN or might become so, and the hybrid hasn't tested any other charge. The valence-band top is the perfect cell's highest level, moved by r²SCAN's step from its k-point to the true top, and the gap of 6.0 eV is HSE06's by our DFT code.", "The study in r²SCAN has these doubts. At a charge of −1, but for the move of the conduction-band bottom to HSE06's, electrons are bound hardly more deeply than in the perfect crystal, if at all, and may lie on the host. So that charge isn't counted. Whether a charge more negative than +1 is stable isn't known, since that turns on an energy that this method can't give. The hybrid ran only on its structures, so a level beside a charge of −1 isn't settled here either.", "As the Fermi level rises through the gap, the defect's charge goes from +1 to 0. (+1/0) isn't settled: at a charge of 0, the search for a trapped electron found only one that has at most a quarter of its orbital on any one atom, and whose depth this method can't give. Such a carrier can still be a small polaron that one atom shares with its neighbours. By r²SCAN or r²SCAN+rVV10, with the self-interaction taken out, most that we examined had over two thirds of their orbital on seven atoms. It isn't known whether the defect can turn negative.", "Counting from the valence-band top, the study from r²SCAN's energies, in the same gap, has (+1/−1) unsettled at 5.84 eV. Not all of that study's levels are settled.", "At a charge of +1, it has 4 O at 1.62 Å, where Ga had 4 O at 1.82 Å.", "HSE06 often makes so wide a gap too narrow, by a few tenths of an eV or, in the widest, by over 2 eV, so levels may lie further from one edge or both than is given, and one just inside the true gap may be missed.", "The remaining notes are on the crystal's structure and ground state.", "The crystal lies 10 meV per atom above another structure of this formula, one built by analogy with a form of BaAl₂Si₂O₈, in space group P2_1/c."]}, "run_times": {"this_property": ["Our DFT code, r²SCAN single point (52 atoms, 18 k-points): 15 s on 16 vCPUs (AMD EPYC).", "Our DFT code, HSE06 single point (52 atoms, 8 k-points): 4.4 min on 32 vCPUs (AMD EPYC).", "Our DFT code, r²SCAN single point with band energies (52 atoms, 30 k-points, bands at 4 k-points): 23 s on 16 vCPUs (AMD EPYC).", "Our DFT code, r²SCAN DFPT Γ-point phonons, permittivity and Born charges with their ground state (52 atoms, 18 k-points, further k-points of its own for the field's response): 5.2 min on 16 vCPUs (Intel Xeon).", "pydefect, finite-size charge corrections, 21 runs: 2 to 4 s each on 4 vCPUs, summing to 54 s.", "Its runs, timed or not, include those on the perfect crystal, and the semilocal search for the defect's structures."]}}